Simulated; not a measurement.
{"formula": "BaSO4", "space_group": "Pnma", "property": "the elastic constants, and the bulk, shear and Young's moduli", "method": {"name": "small strains, starting from the crystal as relaxed in revPBE", "program": "our DFT code", "run_in": "revPBE", "as_run": ["Our DFT code strained the relaxed crystal, in revPBE."], "by_quantity": ["elastic constant C₁₁, elastic constant C₁₂, elastic constant C₁₃, elastic constant C₃₃, elastic constant C₄₄, elastic constant C₆₆: revPBE; from a calculation that gave no moduli"], "in_general": "The cell is strained slightly along each independent direction, its atoms are relaxed, and the elastic constants are read from the stresses, in the ground state's own method and magnetic order. The moduli are Hill's means for a dense polycrystal at 0 K. They say how a perfect crystal gives at first, and nothing of when it yields or breaks. Our DFT code, VASP or ABINIT gives the forces and stresses, and our own scripts fit the constants to them. Outside our DFT code they also relax the atoms, and they correct VASP's stress for its cutoff."}, "notes": ["Our DFT code strained the relaxed crystal, in revPBE."], "caution": "Some of these results are doubtful; see the notes after them.", "structure": {"cell": {"a": 9.104, "b": 5.657, "c": 7.364}, "sites": [["Ba", "4c", 0.1867, 0.25, 0.156], ["S", "4c", 0.0612, 0.25, 0.6894], ["O", "4c", 0.1796, 0.25, 0.5481], ["O", "4c", 0.4115, 0.25, 0.8905], ["O", "8d", 0.0799, 0.0336, 0.8086]], "relaxed_in": "revPBE", "starting_structure": "a measured one from the Crystallography Open Database"}, "values": {"bulk_modulus_in_GPa": null, "shear_modulus_in_GPa": null, "Young's_modulus_in_GPa": null}, "notes_on_the_results": {"notes": ["Elastic constants in GPa (atoms relaxed under strains of about 1%, x along a and y in the plane of a and b): C₁₁ = 68.6, C₁₂ = 31.9, C₁₃ = 30.6, C₂₂ = 57.4, C₂₃ = 28.5, C₃₃ = 74.4, C₄₄ = −1.6, C₅₅ = 20.5, C₆₆ = 12.4.", "The crystal is mechanically unstable, and has no moduli: the strain ε₄ lowers its energy. That strain's stiffness is so near zero that a small error could reverse this."], "on_the_method": {"caveats": ["The crystal is mechanically unstable, and has no moduli: the strain ε₄ lowers its energy. That strain's stiffness is so near zero that a small error could reverse this."]}}, "run_times": {"this_calculation": ["Our DFT code, revPBE relaxation in a fixed cell for the elastic constants, 7 runs (24 atoms, 48 k-points): from 7 s (3 steps) to 53 s (7 steps) on 16 vCPUs (AMD EPYC), summing to 3.5 min."]}}